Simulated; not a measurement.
{"formula": "MnB", "space_group": "I4_1/amd", "property": "magnetic moments under pressure", "method": {"name": "r²SCAN, from cells of slightly less and more volume with the shape and atoms relaxed, at 0 K", "program": "dft", "known_error": "In our tests of r²SCAN on three strongly magnetic metals, the net moment's fall with pressure was within 12% of the measured one in two of them, but three times too small in YFe₂, and in 29 crystals whose d ln m/d ln V was 1 or more, another meta-GGA found no magnetic order in half, and typically differed by a factor of two in the rest."}, "notes": ["r²SCAN can give V, Cr or Mn moments that are too large, or that the real metal lacks, and may then make it far too soft. In one test, on ten metals in which a third or more of the atoms were of those elements and had at least 1 μB, three bulk moduli were 24 to 43% below the measured ones, and the rest within 18%.", "The remaining notes are on the crystal's structure and ground state.", "r²SCAN can give a metal moments that are too large, or that the real one lacks, and can choose the wrong order."], "values": {"log_moment_slope_with_log_volume": 1.17, "hydrostatic_bulk_modulus_GPa": 245}, "structure": {"origin_choice": 2, "cell": {"a": 2.962, "c": 15.304}, "sites": [["Mn", "8e", 0, 0.25, 0.0723], ["B", "8e", 0, 0.25, 0.2159]], "relaxed_in": "r²SCAN", "starting_structure": "a guess, made by putting other elements into another crystal's structure, and relaxing or resizing it with learned potentials"}, "ground_state": {"method": "r²SCAN", "program": "dft", "energy_above_hull_meV_per_atom": 12, "magnetic_order": "ferromagnetic"}, "notes_on_the_results": {"notes": ["With 2% less and more volume (steps of 0.02 in ln V), and the shape and atoms relaxed, in the same magnetic order, the pressure changes by +5.12 and −4.67 GPa, which is a bulk modulus of 245 GPa. Each 1% of volume changes a by 0.34% and c by 0.32%.", "The integral of the spin density's size, which is 1.29 μB per atom, changes by −2.32% when squeezed and by +2.38% when stretched, so d ln m/d ln V is 1.17. The net moment changes by −0.041 and +0.041 μB per formula unit.", "The remaining notes are on the crystal's structure and ground state.", "The crystal lies 12 meV per atom above another structure of this formula, a measured one (COD 4003013) in space group Pnma."]}, "run_times": {"this_property": ["r²SCAN relaxation in a fixed cell, 5 runs (8 atoms, 1,600 k-points, spin-polarised): from 9 s (1 step) to 19 s (4 steps) on 16 vCPUs (AMD EPYC), summing to 67 s."]}}